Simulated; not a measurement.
{"formula": "Ag5BiS5", "space_group": "C2/m", "property": "electric field gradients and quadrupole couplings", "method": {"name": "r²SCAN", "program": "dft", "known_error": "In our tests on 74 crystals, 83 quadrupole couplings of various elements lay typically 10% from the measured ones, and within 25% four times in five, though small ones can be far off."}, "notes": ["The gradients are for atoms at rest. Vzz is the tensor's principal value of largest size. A coupling is the size of eQVzz/h, for the isotope's tabulated quadrupole moment Q (Stone, IAEA, INDC(NDS)-0833, 2021, and for Bi arXiv:2503.19488). A site's number counts its element's sites in the structure's order. The gradients are calculated with harder PAW data than usual, which can change the gradients at elements other than Bi by about a tenth.", "Spin–orbit coupling is left out, which can move the gradients at and beside Bi. In our tests it moved some heavy elements' by next to nothing, and Bi's in Bi₂Se₃ by over half."], "caution": "Some of these results are doubtful; see the notes after them.", "values": {"sites": {"Ag1": {"Vzz_1e21_V_per_m2": 13.5, "asymmetry": 0.97}, "Ag2": {"Vzz_1e21_V_per_m2": 8.17, "asymmetry": 0.14}, "Ag3": {"Vzz_1e21_V_per_m2": 6.84, "asymmetry": 0.15}, "Bi": {"Vzz_1e21_V_per_m2": -10.3, "asymmetry": 0.89, "Vzz_axis": "towards a neighbouring S", "isotope": "209Bi", "quadrupole_coupling_size_MHz": 105, "highest_NQR_line_MHz": 16.4}, "S1": {"Vzz_1e21_V_per_m2": -4.84, "asymmetry": 0.52, "isotope": "33S", "quadrupole_coupling_size_MHz": 8.11, "highest_NQR_line_MHz": 4.24}, "S2": {"Vzz_1e21_V_per_m2": 2.53, "asymmetry": 0.79, "isotope": "33S", "quadrupole_coupling_size_MHz": 4.24, "highest_NQR_line_MHz": 2.33}, "S3": {"Vzz_1e21_V_per_m2": -1.97, "asymmetry": 0.92, "isotope": "33S", "quadrupole_coupling_size_MHz": 3.31, "highest_NQR_line_MHz": 1.88}}}, "structure": {"cell": {"a": 11.975, "b": 5.294, "c": 7.613, "beta": 108.48}, "sites": [["Ag", "2a", 0, 0, 0], ["Ag", "4i", 0.3378, 0, 0.6816], ["Ag", "4i", 0.3445, 0, 0.1602], ["Bi", "2c", 0, 0, 0.5], ["S", "2d", 0, 0.5, 0.5], ["S", "4i", 0.1556, 0, 0.3021], ["S", "4i", 0.1749, 0, 0.8414]], "relaxed_in": "r²SCAN", "starting_structure": "a calculated one from the Alexandria database"}, "ground_state": {"method": "r²SCAN", "program": "dft", "energy_above_hull_meV_per_atom": 83, "magnetic_order": "none"}, "notes_on_the_results": {"notes": ["By Löwdin's projections, Bi's p orbital along the axis of Vzz holds 0.76 electrons, and the two across it 0.72 each on average. These counts move charge from anions to cations, so they compare only between sites with like neighbours, and to about 0.03 electron. In our tests an imbalance of under 0.2 electron followed the gradient poorly.", "At Ag1, Ag2, Ag3, S1, S2 and S3, a coarser mesh of k-points may change the gradient by up to a quarter, or by 0.04 × 10²¹ V/m² where it is small.", "Where the asymmetry is near 1, Vzz's sign and axis say little."]}, "run_times": {"this_property": ["r²SCAN single point with electric field gradients, 2 runs (11 atoms, 800 eV cutoff): 29 s (450 k-points) and 60 s (972 k-points) on 16 vCPUs (AMD EPYC).", "r²SCAN single point (11 atoms, 450 k-points): 19 s on 16 vCPUs (AMD EPYC).", "Together these used 29 vCPU-minutes."]}}